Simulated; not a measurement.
{"formula": "Cd4Al6MoO16", "space_group": "I-43m", "property": "effective masses", "method": {"name": "r²SCAN without spin–orbit coupling or phonons, as the bare bands' conductivity masses, averaged over each edge's carriers at 300 K", "program": "The DFT code and BoltzTraP2 26.3.1", "known_error": "We have no test on bands as narrow as its holes', whose masses depend strongly on the functional, and whose real carriers often hop as small polarons, while in our tests the electrons' masses of 12 semiconductors were 8% off HSE06's."}, "notes": ["The distance to the next band is the least at one k-point, among the states within 0.1 eV of the edge.", "The remaining notes are on the crystal's structure and ground state.", "In a wide-gap oxide of Ti, V, Nb, Ta, Mo or W, the gap in r²SCAN is typically 0 to 15% below the measured edge of absorption, by our tests."], "structure": {"cell": {"a": 9.209}, "sites": [["Cd", "8c", 0.2504, 0.2504, 0.2504], ["Al", "12d", 0.25, 0.5, 0], ["Mo", "2a", 0, 0, 0], ["O", "8c", 0.1105, 0.1105, 0.1105], ["O", "24g", 0.1444, 0.1444, 0.5658]], "relaxed_in": "r²SCAN", "starting_structure": "a calculated one from the Materials Cloud three-dimensional crystals database, as copied in the data set Massive Atomic Diversity"}, "values": {"electron_mass_mₑ": 0.53, "electron_density_of_states_mass_mₑ": 0.52, "effective_density_of_conduction_states_at_300_K_per_cm3": 9.5e+18, "conduction_bottom_at": "Γ", "distance_to_the_next_conduction_band_eV": 1.49, "hole_mass_mₑ": 7.6, "hole_density_of_states_mass_mₑ": 15, "effective_density_of_valence_states_at_300_K_per_cm3": 1.5e+21, "valence_top_at": "N", "distance_to_the_next_valence_band_eV": 0.0}, "ground_state": {"method": "r²SCAN", "program": "dft", "energy_above_hull_meV_per_atom": 39, "magnetic_order": "none"}, "run_times": {"this_property": ["r²SCAN single point with band energies (27 atoms, 3×3×3 k-mesh, bands at 16 k-points): 20 s on 4 vCPUs (AMD EPYC).", "r²SCAN single point with band energies, 4 runs (27 atoms, 3×3×3 k-mesh): from 29 s (bands at 91 k-points) to 63 s (bands at 320 k-points) on 16 vCPUs (AMD EPYC), summing to 2.9 min.", "BoltzTraP2, band interpolation and Boltzmann transport (27 atoms, 12 bands, 160 irreducible k-points): 7 s on 4 vCPUs (AMD EPYC).", "Together these used 48 vCPU-minutes."]}}